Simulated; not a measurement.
{"formula": "Y2Co2Ag", "space_group": "P4/mbm", "property": "optical response and colour of a metal", "method": {"name": "r²SCAN", "program": "dft", "known_error": "In our tests on 21 metals, its reflectance near 633 nm missed the measured one by 4 percentage points in the median, but by 19 to 28 in copper, TiN and AuAl₂, and in an earlier test by 38 in VN."}, "notes": ["The spectrum is that of independent particles, without local fields or spin–orbit coupling. The free electrons' damping isn't calculated, but taken as 0.1 eV. The transitions between bands are smeared by 0.1 eV, and their lifetimes, which would smooth peaks and dips, are left out.", "A reflectance is a flat surface's at normal incidence, and the colour is that of its mirror reflection in daylight. They and ε are means over polarisations. The film is free-standing and has that mean ε, and the sunlight is AM1.5G. The sphere is far smaller than the wavelength, and a value for a range is a mean over photon energy.", "r²SCAN puts the filled d bands of Ag too high, so any transitions from them begin too low, in a true metal by some tenths of an eV. These are the figures of the magnetic order that is given, and can change much with that order. The plasma energy and colour can be far off if the moments are false.", "The lowest plasmon is taken as the first energy at which ε₁ rises through zero with an ε₂ under 2, or under 5 if that zero is sharp. The strongest peak of energy loss can lie far higher. Over 8 eV ε₁ often grazes zero, so the plasmon can be many eV wide, and another zero could have counted. Its energy hasn't been tested against measurement.", "The remaining notes are on the crystal's structure and ground state.", "r²SCAN puts the magnetic metals Cr, Fe and Co too low in energy beside many of their compounds, so one that has been made can seem unstable, most of all where that element is among its competing phases.", "r²SCAN can give a metal moments that are too large, or that the real one lacks, and can choose the wrong order."], "structure": {"cell": {"a": 7.298, "c": 3.71}, "sites": [["Y", "4g", 0.1819, 0.6819, 0], ["Co", "4h", 0.3901, 0.8901, 0.5], ["Ag", "2b", 0, 0, 0.5]], "relaxed_in": "r²SCAN", "starting_structure": "a calculated one from the Alexandria database"}, "values": {"unscreened_plasma_energy_of_free_electrons_eV": 3.09, "least_unscreened_plasma_energy_over_polarisations_eV": 2.99, "polarisation_of_plasmon_and_onset": "none, as they are those of the mean ε", "lowest_plasmon_eV": 12.51, "interband_onset_eV": null, "reflectance_percent": {"450 nm": 53, "550 nm": 53, "633 nm": 55, "650 nm": 56}, "permittivity_at_633_nm": {"ε1": -2.9, "ε2": 17}, "interband_ε2": {"0.5 eV": 70, "0.75 eV": 47, "1 eV": 36, "1.25 eV": 27, "1.5 eV": 24, "2 eV": 16, "3 eV": 12, "5 eV": 4.3}, "plasmonic_quality_−ε1/ε2_at_633_nm": 0.18, "colour_CIELAB": {"L*": 78, "a*": 0, "b*": 0, "C*": 0}, "sunlight_absorbed_by_an_opaque_piece_percent": 41, "daylight_through_a_10_nm_film_percent": 27, "width_of_hyperbolic_range_eV": 0.0, "absorption_of_a_small_sphere_in_water_um2_per_um3": {"400 to 700 nm": 17, "700 to 1350 nm": 5.5}, "mean_interband_ε2_from_800_to_2500_nm": 39}, "ground_state": {"method": "r²SCAN", "program": "dft", "energy_above_hull_meV_per_atom": 135, "magnetic_order": "ferromagnetic"}, "notes_on_the_results": {"notes": ["The free electrons' plasma energy is 3.09 eV (3.0 across c and 3.3 along c). The mean ε₁ first rises through zero at 5.84 eV, but with an ε₂ of 4.2 that is too damped to count as a plasmon. With such a loss a zero counts only if its width is under a fifth of its energy, and this one's width is 5.59 eV. The lowest zero that is sharp, or has little loss, is the plasmon at 12.51 eV.", "The mean ε₂ of the transitions between bands is already over 1 at 0.3 eV, the lowest energy that is looked at, so no onset is given. A clear window, in which it stays under 1 just above the plasmon, is looked for only where the plasmon lies under 5 eV.", "At 633 nm, by axis, ε is −4.7 + 17i across c and 0.67 + 16i along c. Depending on the polarisation, it reflects 57% across c and 49% along c, a contrast of 9 points by the unrounded values.", "The absorption of a small sphere of it in water has no strong, clear peak between 0.5 and 5 eV, but rises to 94 μm² per μm³ by 5 eV. The sphere's plasmon needs ε₁ near −3.5 and a small ε₂.", "From 1.34 eV to 2.93 eV, ε₁ is negative for one polarisation and positive for another, and that is the widest of several such stretches. But to count as hyperbolic it has to be larger in size than ε₂ in both, and no such range is 0.05 eV wide. Within that stretch it comes nearest at 1.52 eV, where ε is −7.1 + 26i across c and 4.9 + 19i along c."]}, "run_times": {"this_property": ["r²SCAN single point with independent-particle optics (10 atoms, 512 k-points, 177 bands, k·p interpolation between the k-points, spin-polarised): 3.5 min on 16 vCPUs (Intel Xeon)."]}}